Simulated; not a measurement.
{"formula": "Sc6SbP2S3", "space_group": "C2/m", "property": "plasma frequency and Fermi velocity", "method": {"name": "r²SCAN", "program": "The DFT code and BoltzTraP2 26.3.1", "known_error": "In our tests on 28 metals, its plasma frequencies missed the measured ones by 13% in the median and were mostly too high, most of all in the magnets Fe and FeSn, at 1.7 and 2.6 times the measured."}, "notes": ["BoltzTraP2 interpolated the bands from 6421 irreducible k-points. The sums over the Fermi surface are at 300 K, without spin–orbit coupling. The plasma frequency is Drude's, unscreened. All electrons are taken to have one mean free path λ, which isn't calculated. Correlations that make electrons heavier are left out."], "values": {"plasma_frequency_eV": 3.59, "rms_fermi_velocity_1e5_m_per_s": 5.08, "resistivity_times_mean_free_path_1e-16_ohm_m2": 20.3, "lowest_plasma_frequency_eV": 2.78, "highest_plasma_frequency_eV": 4.18, "resistivity_times_mean_free_path_along_best_axis_1e-16_ohm_m2": 15.6, "resistivity_times_mean_free_path_along_worst_axis_1e-16_ohm_m2": 31.2}, "structure": {"cell": {"a": 16.542, "b": 3.78, "c": 7.637, "beta": 103.09}, "sites": [["Sc", "4i", 0.1708, 0, 0.5784], ["Sc", "4i", 0.175, 0, 0.1014], ["Sc", "4i", 0.4957, 0, 0.7264], ["Sb", "2a", 0, 0, 0], ["P", "4i", 0.3324, 0, 0.6638], ["S", "2c", 0, 0, 0.5], ["S", "4i", 0.3352, 0, 0.1668]], "relaxed_in": "r²SCAN", "starting_structure": "a calculated one from the Alexandria database"}, "ground_state": {"method": "r²SCAN", "program": "dft", "energy_above_hull_meV_per_atom": 52, "magnetic_order": "none"}, "notes_on_the_results": {"notes": ["The plasma frequency is 4.18 eV along a, 3.66 along b and 2.78 normal to the ab plane, with a root mean square of 3.59. On their own k-mesh, these sums have 0.37 states per eV and atom at the Fermi level.", "The resistivity times λ is 15.6 × 10⁻¹⁶ Ω m² along a, 19.4 along b and 31.2 normal to the ab plane, with a harmonic mean of 20.3."]}, "run_times": {"this_property": ["r²SCAN single point with band energies, 12 runs (12 atoms, 192 k-points): from 14 s (bands at 86 k-points) to 49 s (bands at 2,018 k-points) on 16 vCPUs (AMD EPYC), summing to 5.5 min.", "BoltzTraP2, band interpolation and Boltzmann transport, 4 runs (12 atoms, 5 bands): from 3 s (86 irreducible k-points) to 21 s (2,018 irreducible k-points) on 4 vCPUs (AMD EPYC), summing to 32 s.", "BoltzTraP2, band interpolation and Boltzmann transport (12 atoms, 5 bands, 6,421 irreducible k-points): 4.1 min on 32 vCPUs (AMD EPYC).", "Together these used 3.7 vCPU-hours."]}}